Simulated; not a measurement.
{"formula": "BaCaPt2Sn2", "space_group": "P-3m1", "property": "orbital make-up of the electronic states", "method": {"name": "r²SCAN, with Löwdin's projections of the states", "program": "our DFT code", "known_error": "In our tests on 61 crystals, our DFT code and VASP agreed within 0.05 eV on a centre and 1 point on a share nine times in ten, but another choice of orbitals often changes a share by 10 to 60% of itself, and typically moves a centre by 0.1 eV, or by 0.3 for an early metal's d and 0.7 for a metal's p."}, "notes": ["Our DFT code projects the states on free atoms' orbitals, made orthogonal by Löwdin's method, and our own script averages over energy, so counts and shares are approximate.", "A shell's centre is the mean energy of the middle 80% of its filled states, over all its element's atoms, and its marks are the means around their 10% and 90% points. Its count includes its share of the bonds, so a formally empty shell has one too.", "Energies are from the Fermi level, and states are counted down to −12 eV, or −17 for Ba 5p, Sn 5s and Sn 5p. A shell may have gaps between its marks, so its centre is a mean and needn't be a level. Weight in a distant band can pull a mark far out, and the centre too.", "Densities of states are of both spins, and are converged to about 5%, except beside narrow peaks and in dips. Those at the Fermi level are averaged over about 0.1 eV, so beside a steep edge they take in its tail.", "The rest of the states lies in shells that aren't named, such as most elements' outer s, or in no orbital, as between the atoms. Most metals' empty p shells aren't projected on, so their neighbours' counts and shares take in part of that weight.", "The empty d shells of Ba and Ca are projected on for the shares, and not for the counts.", "The d shells of Ba and Ca are wide enough to take in part of the neighbours' states, so their weight at the Fermi level can be too high.", "These states are calculated without spin–orbit coupling, which would split Ba 5p, Pt 5d and Sn 5p."], "values": {"filled_shells": {"Ba 5p": {"electrons_per_atom": 6.0, "centre_eV": -13.7, "lower_mark_eV": -13.8, "upper_mark_eV": -13.6}, "Pt 5d": {"electrons_per_atom": 9.2, "centre_eV": -2.93, "lower_mark_eV": -4.0, "upper_mark_eV": -1.8}, "Sn 5s": {"electrons_per_atom": 1.6, "centre_eV": -7.42, "lower_mark_eV": -8.7, "upper_mark_eV": -2.4}, "Sn 5p": {"electrons_per_atom": 3.2, "centre_eV": -2.52, "lower_mark_eV": -4.8, "upper_mark_eV": -0.3}}, "states_at_the_fermi_level_per_eV_per_atom": 0.7, "mean_states_per_eV_per_atom_in_ranges_from_the_fermi_level": {"−1.5 to 0 eV": 0.52, "−0.3 to 0 eV": 0.66, "0 to 0.3 eV": 0.54, "0 to 1.5 eV": 0.39}, "shares_at_the_fermi_level_percent": {"Sn 5p": 48, "Pt 5d": 19, "Ba 5d": 14, "Ca 3d": 9, "Sn 5s": 1, "the rest": 9}, "states_at_the_fermi_level_per_eV_per_atom_of_its_element": {"Ba 5d": 0.58, "Ca 3d": 0.36, "Pt 5d": 0.4, "Sn 5s": 0.025, "Sn 5p": 1.01}}, "structure": {"cell": {"a": 4.737, "c": 7.97}, "sites": [["Ba", "1a", 0, 0, 0], ["Ca", "1b", 0, 0, 0.5], ["Pt", "2d", "1/3", "2/3", 0.3153], ["Sn", "2d", "1/3", "2/3", 0.6911]], "relaxed_in": "r²SCAN", "starting_structure": "a calculated one from the Alexandria database"}, "ground_state": {"method": "r²SCAN", "program": "our DFT code", "energy_above_hull_meV_per_atom": 70, "magnetic_order": "none"}, "notes_on_the_results": {"notes": ["Within 1.5 eV of the Fermi level the density of states, per eV and atom and averaged over about 0.1 eV, is highest (0.71) at −0.05 eV. It stays above half of that from −1.38 to +0.58 eV. Within 1.5 eV of the Fermi level it is lowest (0.30) at +1.00 eV."]}, "run_times": {"this_property": ["Our DFT code, r²SCAN single point with density of states, 2 runs (6 atoms, 405 k-points, 2,304-point k-mesh for the density of states): 13 to 16 s each on 16 vCPUs (AMD EPYC).", "Of these, the runs added for the analysis of the shells (methods run: r²SCAN) used 4.3 vCPU-minutes.", "Of these, the runs added for the analysis of the Fermi level (methods run: r²SCAN) used 3.5 vCPU-minutes.", "A calculation may also rest on runs that weren't added for it."]}}